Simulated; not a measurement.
{"formula": "AuHfF6", "space_group": "I4/mmm", "property": "lattice thermal conductivity", "of": {"temperature_K": 300}, "method": {"name": "harmonic phonons by finite displacements in r²SCAN", "program": "Our DFT code for the forces and phonopy 4.13 for the interpolation, with our own scripts for the force constants and sums", "known_error": "In our tests of r²SCAN, 11 of 136 crystals with a measured structure had an imaginary mode, and in 7 crystals whose lowest mode was at 20i to 73i cm⁻¹, VASP's lay within 9 cm⁻¹ of it."}, "notes": ["Wavevectors q are in the reciprocal axes of the conventional cell.", "The values leave out spin–orbit coupling.", "The remaining notes are on the crystal's structure and ground state.", "r²SCAN can choose the wrong magnetic order, or give one to a crystal that really has none."], "caution": "Some of these results are doubtful; see the notes after them.", "values": {"conductivity_W_per_m_K": null}, "structure": {"cell": {"a": 6.139, "c": 8.225}, "sites": [["Au", "2a", 0, 0, 0], ["Hf", "2b", 0, 0, 0.5], ["F", "4e", 0, 0, 0.2532], ["F", "8h", 0.2714, 0.2714, 0]], "relaxed_in": "r²SCAN", "starting_structure": "a calculated one from the Alexandria database"}, "ground_state": {"method": "r²SCAN", "program": "our DFT code", "energy_above_hull_meV_per_atom": 157, "magnetic_order": "ferromagnetic", "kind_of_order_is_decided_in_this_method": false}, "notes_on_the_results": {"notes": ["No conductivity was calculated, since the Boltzmann equation needs every phonon to be real.", "There are imaginary modes at 4 of the 4 wavevectors that were calculated. The lowest calculated mode is 155i cm⁻¹ at q = (1/2, 0, 1/2). It has 72% of its kinetic energy on F and 28% on Hf, and moves the atoms mostly perpendicular to c. F moves furthest. So the crystal would distort at 0 K, unless zero-point motion prevents it. Heat can make such a structure stable, which harmonic phonons can't show.", "The remaining notes are on the crystal's structure and ground state.", "The crystal's relaxation began in space group Fm-3m with 8 atoms in the primitive cell, and didn't keep that symmetry.", "The magnetic order is undecided, since the lowest states are too close to rank with confidence.", "Without a U, the gap in r²SCAN of a compound with moments on an open d shell can be several times too narrow."]}, "run_times": {"this_property": ["Our DFT code, r²SCAN single point (8 atoms, 8×8×8 k-mesh, spin-polarised): 48 s on 4 vCPUs (Intel Xeon).", "Our DFT code, r²SCAN single point, 24 runs (spin-polarised): from 20 s (8 atoms, 8×8×8 k-mesh) to 1.8 min (16 atoms, 256 k-points) on 16 vCPUs, summing to 24 min.", "Our DFT code, PBEsol+U single point, 5 runs (8 atoms, spin-polarised): from 5 s (45 k-points, light settings) to 12 s (7×7×7 k-mesh) on 4 vCPUs (Intel Xeon), summing to 38 s.", "Our DFT code, PBEsol+U search for the lowest filling of the orbitals, 2 runs (8 atoms, 16 k-points, spin-polarised, light settings): 3 to 6 s each on 4 vCPUs (Intel Xeon).", "Our DFT code, PBEsol+U relaxation (8 atoms, 75 k-points, spin-polarised, 6 steps): 12 s on 4 vCPUs (Intel Xeon).", "Our DFT code, PBEsol+U single point with band energies, 3 runs (8 atoms, 7×7×7 k-mesh, spin-polarised): from 13 s (bands at 37 k-points) to 16 s (bands at 60 k-points) on 4 vCPUs (Intel Xeon), summing to 42 s.", "Our DFT code, PBEsol+U DFPT permittivity and Born charges with their ground state (8 atoms, 144 k-points, further k-points of its own for the field's response, spin-polarised): 30 s on 16 vCPUs (Intel Xeon).", "phonopy, phonon spectrum and thermal properties from given force constants (8 atoms): 2 s on 4 vCPUs (Intel Xeon).", "phonopy, phonon density of states from given force constants (8 atoms): 2 s on 4 vCPUs (Intel Xeon).", "Together these used 6.7 vCPU-hours."]}}